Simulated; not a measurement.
{"formula": "SiP2O7", "space_group": "Pa-3", "property": "relaxed structure and ground state", "method": {"name": "RPBE", "program": "dft", "in_general": "The crystal is relaxed with density functional theory in a plane-wave PAW code, using RPBE, a GGA functional, with spin. DFT starts from a learned potential's guess (PET-MAD or PET-OMat) where that lies near the starting structure, and from the starting structure too where the guess goes far. A few collinear magnetic orders are tried wherever a moment survives, and the relaxation keeps the starting symmetry unless such an order lowers it. All this is at 0 K, for perfectly ordered crystals, without zero-point energy, spin–orbit coupling, a Hubbard U or long-range dispersion forces.", "caveats": ["This is the small average cell, with straight P–O–P links. The real cubic crystal has a cell 27 times as large, in which most are bent."]}, "structure": {"cell": {"a": 7.795}, "sites": [["Si", "4a", 0, 0, 0], ["P", "8c", 0.3811, 0.3811, 0.3811], ["O", "4b", 0.5, 0.5, 0.5], ["O", "24d", 0.0609, 0.6955, 0.3987]], "relaxed_in": "RPBE", "starting_structure": "a calculated one from the Materials Project", "before_relaxation": {"space_group": "Pa-3", "cell": {"a": 7.734}, "sites": [["Si", "4a", 0, 0, 0], ["P", "8c", 0.381, 0.381, 0.381], ["O", "4b", 0.5, 0.5, 0.5], ["O", "24d", 0.0609, 0.6952, 0.3988]]}}, "values": {"volume_Å3_per_atom": 11.84, "density_g_per_cm3": 2.83, "formation_energy_eV_per_atom": -2.054, "band_gap_eV": 5.2, "least_direct_gap_eV": 5.2, "magnetic_order": "none"}, "notes_on_the_results": {"notes": ["Relaxed SiP₂O₇: space group Pa-3, 40 atoms in the primitive cell, 11.84 Å³ per atom, 2.83 g/cm³", "Neighbours: Si has 6 O at 1.78 Å [SiO₆ octahedron]. P has 4 O (3 at 1.52 and 1 at 1.61 Å). O1 has 2 P at 1.61 Å (180° apart). O2 has 1 P at 1.52 Å and 1 Si at 1.78 Å (P–O–Si 159°).", "Formation energy: −2.054 eV per atom, from Si (space group Fd-3m), black P (space group Cmce; measured enthalpies start from red P or else from white P, which lies higher) and O₂ molecules.", "Magnetism: no moments survive from a start with parallel spins.", "Band gap (RPBE): 5.20 eV, direct, at Γ."]}, "run_times": {"this_calculation": ["The learned potential PET-MAD, first guess at the structure, which DFT may not use (40 atoms): 16 s on 4 vCPUs (AMD EPYC).", "RPBE single point, 2 runs (40 atoms): 12 s (3×3×3 k-mesh, spin-polarised) and 12 s (5×5×5 k-mesh) on 4 vCPUs (AMD EPYC).", "RPBE relaxation (40 atoms, 3×3×3 k-mesh, 6 steps): 12 s on 4 vCPUs (AMD EPYC).", "RPBE single point with band energies (40 atoms, 3×3×3 k-mesh, bands at 22 k-points): 5 s on 16 vCPUs (AMD EPYC).", "RPBE single point with band energies (40 atoms, 3×3×3 k-mesh, bands at 2 k-points): 8 s on 4 vCPUs (AMD EPYC).", "Together these used 5.3 vCPU-minutes."]}}